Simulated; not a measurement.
{"material": "amorphous Ge₀.₆Mg₀.₄O₁.₆ on GaN", "family": "amorphous insulators on GaN and silicon carbide", "design": {"channel": "GaN", "host": "Ge", "guest": "Mg", "share": 0.4, "nitrogen": 0}, "what": "one cell of amorphous Ge₀.₆Mg₀.₄O₁.₆", "formula": "Mg18Ge27O72", "method": "Quenched from the melt with the learned potential PET-MAD, which also gave the vibrations, and relaxed with its cell in r²SCAN (our DFT code). The gap with vibrations is from one snapshot, so its difference from the gap at rest is noisy. A gap is at Γ. It passes over one filled level for every 20 anions, and up to as many empty ones that are spread over fewer than ten atoms. The optical permittivity is from r²SCAN in VASP.", "check_against_measurements": {"summary": "Barriers for holes were compared with 18 photoemission values from three groups, mostly of simple oxides on GaN. A change of insulator within one group's values was 0.63 eV off, against 1.03 eV for predicting no change, but among the metal oxides alone it was hardly better than predicting no change. Barriers for electrons failed the same check (1.6 eV off, no better than no change), and oxynitrides, the interface's own dipole and the other properties are unchecked.", "properties": {"barrier for holes": {"bar": "missed, with an error in a change of 0.63 eV, where 0.5 was allowed and predicting no change gives 1.03", "least_change_taken_as_resolved": "0.65 eV"}}, "failed": {"barrier for electrons": "an error in a change of 1.63 eV, against a bar of 0.50 and 1.60 for predicting no change"}}, "caveats": ["The hybrid's gaps of these glasses can miss those of real films by about 2 eV either way. Silica's is 9.9 eV against a measured 8.9 (Afanas'ev and Stesmans, 2000), and MgO's barriers on GaN are 2.3 eV for holes and 0.1 for electrons, against a measured 1.2 and 2.8 (Supardan and colleagues, 2019)."], "caution": "Some of these results are doubtful; see the notes after them.", "quench_ps": 15.0, "partly_crystallised": false, "density_g_cm3": 3.787, "optical_permittivity_zz": 2.836, "gap_ev": {"r2scan": 3.162, "hse06": 4.32, "dielectric_dependent_pbe0": 6.118, "dielectric_dependent_pbe0_with_vibrations": 5.784}, "cations": {"Ge": {"anions_around": 4.222, "median_bond_angstrom": 1.762}, "Mg": {"anions_around": 4.944, "median_bond_angstrom": 2.048}}, "largest_force_left_ev_angstrom": 0.049, "structure_from_learned_potential": {"lattice_angstrom": [[11.668, 0.0, 0.0], [0.0, 11.668, 0.0], [0.0, 0.0, 11.668]], "sites_fractional": [["O", 0.7709, 0.815, 0.0806], ["O", 0.9823, 0.5521, 0.2323], ["O", 0.1954, 0.5639, 0.0824], ["O", 0.002, 0.3892, 0.4288], ["Ge", 0.4409, 0.0802, 0.5627], ["O", 0.155, 0.5942, 0.8575], ["O", 0.4744, 0.8001, 0.322], ["Ge", 0.4214, 0.8877, 0.7316], ["Mg", 0.5138, 0.0265, 0.9775], ["Ge", 0.7379, 0.6857, 0.1597], ["O", 0.1594, 0.0014, 0.2047], ["Ge", 0.4216, 0.4759, 0.9093], ["Ge", 0.0056, 0.0642, 0.9901], ["O", 0.1791, 0.3899, 0.5811], ["Ge", 0.0255, 0.4133, 0.5816], ["O", 0.4109, 0.3953, 0.4977], ["Ge", 0.6719, 0.8047, 0.808], ["Mg", 0.2826, 0.4533, 0.1871], ["Ge", 0.1214, 0.8828, 0.7843], ["Ge", 0.0994, 0.9131, 0.3195], ["O", 0.8481, 0.0484, 0.9796], ["O", 0.3562, 0.7647, 0.7722], ["O", 0.1707, 0.0634, 0.9828], ["O", 0.7076, 0.3075, 0.7537], ["Ge", 0.7482, 0.9475, 0.0233], ["Mg", 0.3261, 0.3394, 0.6728], ["O", 0.4247, 0.1013, 0.4146], ["O", 0.7987, 0.5262, 0.7771], ["O", 0.3912, 0.3935, 0.036], ["O", 0.8129, 0.2983, 0.0206], ["O", 0.0611, 0.1418, 0.5706], ["Ge", 0.1684, 0.9198, 0.0617], ["O", 0.1296, 0.3509, 0.1987], ["Mg", 0.5162, 0.7212, 0.0168], ["Mg", 0.9672, 0.5431, 0.7953], ["O", 0.0825, 0.7628, 0.7071], ["Mg", 0.7966, 0.1905, 0.8799], ["Ge", 0.4384, 0.2674, 0.116], ["O", 0.1877, 0.5208, 0.3352], ["O", 0.5026, 0.876, 0.0763], ["O", 0.5567, 0.1337, 0.6291], ["O", 0.8457, 0.1681, 0.4735], ["O", 0.6281, 0.6906, 0.8889], ["O", 0.4263, 0.0036, 0.8307], ["O", 0.3785, 0.0055, 0.2167], ["Ge", 0.1834, 0.1143, 0.6452], ["Mg", 0.132, 0.1828, 0.2082], ["O", 0.8115, 0.8144, 0.7554], ["O", 0.9903, 0.0033, 0.3659], ["O", 0.5841, 0.6644, 0.1642], ["O", 0.6179, 0.4783, 0.6127], ["O", 0.1864, 0.8458, 0.9109], ["Mg", 0.2041, 0.6761, 0.2196], ["Ge", 0.873, 0.9521, 0.7222], ["Mg", 0.8892, 0.4708, 0.11], ["O", 0.9813, 0.1807, 0.8827], ["Mg", 0.357, 0.2633, 0.3952], ["O", 0.659, 0.9275, 0.9003], ["O", 0.2081, 0.9799, 0.7063], ["O", 0.3522, 0.4767, 0.7764], ["O", 0.6013, 0.9958, 0.2905], ["Ge", 0.646, 0.1152, 0.2125], ["Ge", 0.0603, 0.4414, 0.2962], ["O", 0.6169, 0.1605, 0.8857], ["Ge", 0.8649, 0.2359, 0.1444], ["O", 0.2241, 0.928, 0.4089], ["O", 0.5683, 0.4284, 0.8891], ["O", 0.2314, 0.6352, 0.5747], ["O", 0.7667, 0.5734, 0.0655], ["O", 0.9199, 0.9462, 0.5815], ["O", 0.7885, 0.1434, 0.2371], ["O", 0.0751, 0.783, 0.2561], ["O", 0.3132, 0.1712, 0.5911], ["O", 0.5377, 0.5796, 0.4069], ["Ge", 0.4937, 0.9098, 0.2223], ["Ge", 0.5606, 0.4438, 0.4738], ["Ge", 0.49, 0.6538, 0.2872], ["Mg", 0.2776, 0.6227, 0.7358], ["O", 0.2239, 0.1679, 0.3465], ["O", 0.1613, 0.3543, 0.9396], ["Ge", 0.1212, 0.4995, 0.9713], ["Mg", 0.2544, 0.6993, 0.9688], ["O", 0.2523, 0.8029, 0.1057], ["Ge", 0.0891, 0.6838, 0.5771], ["O", 0.3698, 0.3167, 0.2382], ["Ge", 0.2987, 0.0393, 0.338], ["O", 0.0078, 0.3733, 0.741], ["O", 0.0162, 0.9232, 0.0484], ["O", 0.3636, 0.6032, 0.233], ["Ge", 0.5694, 0.2853, 0.8192], ["Mg", 0.9502, 0.6907, 0.3244], ["O", 0.7906, 0.6983, 0.2924], ["Ge", 0.0785, 0.2833, 0.8365], ["O", 0.4249, 0.2646, 0.793], ["O", 0.5768, 0.8676, 0.709], ["Mg", 0.8232, 0.3203, 0.4117], ["O", 0.4041, 0.6153, 0.9596], ["O", 0.6488, 0.0455, 0.0785], ["O", 0.4055, 0.1533, 0.0269], ["O", 0.3995, 0.9397, 0.5915], ["Mg", 0.3184, 0.1386, 0.8829], ["O", 0.6539, 0.3543, 0.408], ["O", 0.0199, 0.7415, 0.4657], ["O", 0.9732, 0.4987, 0.9636], ["Ge", 0.9448, 0.0679, 0.4946], ["O", 0.9959, 0.9616, 0.8129], ["Mg", 0.2659, 0.5018, 0.4806], ["Ge", 0.7494, 0.4313, 0.6717], ["O", 0.9943, 0.1591, 0.1151], ["O", 0.858, 0.3962, 0.5746], ["O", 0.1945, 0.2075, 0.7701], ["Mg", 0.6227, 0.0468, 0.7522], ["O", 0.5754, 0.2418, 0.1763], ["O", 0.7877, 0.0675, 0.7493], ["O", 0.8892, 0.3497, 0.2388], ["O", 0.0103, 0.561, 0.628], ["Mg", 0.7036, 0.5403, 0.9133]]}, "structure_after_r2scan": {"lattice_angstrom": [[11.903, -0.427, -0.042], [-0.427, 11.322, 0.163], [-0.042, 0.163, 11.57]], "sites_fractional": [["O", 0.7333, 0.8036, 0.0922], ["O", 0.9855, 0.5568, 0.2063], ["O", 0.2029, 0.5565, 0.085], ["O", 0.0004, 0.3825, 0.4305], ["Ge", 0.4358, 0.0822, 0.5579], ["O", 0.1684, 0.6017, 0.8496], ["O", 0.4444, 0.7742, 0.3116], ["Ge", 0.4186, 0.8868, 0.7337], ["Mg", 0.514, 0.0211, 0.97], ["Ge", 0.7313, 0.6636, 0.1735], ["O", 0.1612, 0.0025, 0.2146], ["Ge", 0.4308, 0.4774, 0.9102], ["Ge", 0.0051, 0.0686, 0.9949], ["O", 0.1955, 0.4131, 0.5672], ["Ge", 0.0434, 0.4193, 0.5751], ["O", 0.4342, 0.3844, 0.5051], ["Ge", 0.6632, 0.8042, 0.8017], ["Mg", 0.2879, 0.4344, 0.1735], ["Ge", 0.1089, 0.8868, 0.7831], ["Ge", 0.0895, 0.8987, 0.3418], ["O", 0.8465, 0.046, 0.9864], ["O", 0.3564, 0.758, 0.7885], ["O", 0.1659, 0.0733, 0.9865], ["O", 0.7163, 0.3151, 0.7674], ["Ge", 0.7394, 0.943, 0.0288], ["Mg", 0.35, 0.3495, 0.659], ["O", 0.4229, 0.0995, 0.4087], ["O", 0.8189, 0.5399, 0.7759], ["O", 0.3947, 0.3841, 0.0345], ["O", 0.821, 0.2999, 0.0246], ["O", 0.0585, 0.1648, 0.5727], ["Ge", 0.16, 0.9259, 0.0703], ["O", 0.1401, 0.3522, 0.2312], ["Mg", 0.5379, 0.7143, 0.024], ["Mg", 0.9869, 0.5724, 0.7823], ["O", 0.064, 0.7593, 0.7074], ["Mg", 0.7987, 0.1933, 0.8816], ["Ge", 0.4393, 0.2529, 0.1147], ["O", 0.1373, 0.5702, 0.3507], ["O", 0.4862, 0.8631, 0.0727], ["O", 0.5551, 0.1395, 0.6203], ["O", 0.842, 0.1615, 0.4691], ["O", 0.6251, 0.6792, 0.8814], ["O", 0.4167, 0.0018, 0.8302], ["O", 0.3742, 0.0003, 0.2133], ["Ge", 0.1817, 0.1247, 0.6357], ["Mg", 0.1128, 0.1736, 0.2459], ["O", 0.7987, 0.8159, 0.747], ["O", 0.0086, 0.0228, 0.368], ["O", 0.5777, 0.6381, 0.1787], ["O", 0.6345, 0.4784, 0.6222], ["O", 0.1826, 0.8581, 0.9059], ["Mg", 0.146, 0.6712, 0.1963], ["Ge", 0.871, 0.9573, 0.7209], ["Mg", 0.8882, 0.4677, 0.092], ["O", 0.9819, 0.1858, 0.8835], ["Mg", 0.3591, 0.2655, 0.3971], ["O", 0.6549, 0.9202, 0.9023], ["O", 0.1889, 0.9791, 0.6841], ["O", 0.365, 0.4805, 0.7745], ["O", 0.5891, 0.9776, 0.2895], ["Ge", 0.6391, 0.1062, 0.214], ["Ge", 0.0494, 0.4456, 0.2931], ["O", 0.6177, 0.1535, 0.8802], ["Ge", 0.8679, 0.23, 0.1494], ["O", 0.2247, 0.9114, 0.4095], ["O", 0.573, 0.4284, 0.8941], ["O", 0.2396, 0.6664, 0.5679], ["O", 0.7614, 0.5654, 0.0669], ["O", 0.9236, 0.9499, 0.5824], ["O", 0.7814, 0.1358, 0.2399], ["O", 0.0462, 0.7932, 0.2434], ["O", 0.3172, 0.1765, 0.5889], ["O", 0.5595, 0.5906, 0.4268], ["Ge", 0.4744, 0.896, 0.2188], ["Ge", 0.577, 0.4442, 0.483], ["Ge", 0.4862, 0.6291, 0.3035], ["Mg", 0.2829, 0.6155, 0.7264], ["O", 0.2224, 0.1588, 0.3693], ["O", 0.1622, 0.3586, 0.941], ["Ge", 0.127, 0.506, 0.9661], ["Mg", 0.2786, 0.7241, 0.9524], ["O", 0.2339, 0.8008, 0.1037], ["Ge", 0.1012, 0.706, 0.568], ["O", 0.3602, 0.2884, 0.2299], ["Ge", 0.2913, 0.0341, 0.3313], ["O", 0.0293, 0.3847, 0.7331], ["O", 0.0111, 0.9214, 0.0497], ["O", 0.3617, 0.5389, 0.2976], ["Ge", 0.5737, 0.286, 0.8209], ["Mg", 0.9514, 0.6761, 0.3286], ["O", 0.793, 0.6714, 0.3035], ["Ge", 0.088, 0.2859, 0.8302], ["O", 0.4324, 0.2646, 0.787], ["O", 0.57, 0.8739, 0.7073], ["Mg", 0.8242, 0.3227, 0.4228], ["O", 0.412, 0.6128, 0.9725], ["O", 0.6448, 0.0414, 0.0776], ["O", 0.4131, 0.1426, 0.0178], ["O", 0.3894, 0.9356, 0.5929], ["Mg", 0.3192, 0.1364, 0.879], ["O", 0.6673, 0.3666, 0.4076], ["O", 0.0319, 0.7784, 0.4583], ["O", 0.9825, 0.5112, 0.9537], ["Ge", 0.9485, 0.0772, 0.4932], ["O", 0.989, 0.961, 0.8155], ["Mg", 0.2642, 0.5396, 0.4493], ["Ge", 0.766, 0.4379, 0.6747], ["O", 0.994, 0.1598, 0.1236], ["O", 0.865, 0.3954, 0.58], ["O", 0.1972, 0.2097, 0.767], ["Mg", 0.63, 0.0549, 0.7376], ["O", 0.5735, 0.2356, 0.1798], ["O", 0.7919, 0.0731, 0.747], ["O", 0.9006, 0.3487, 0.2412], ["O", 0.0191, 0.5716, 0.6027], ["Mg", 0.7134, 0.5418, 0.9057]]}, "notes_on_the_results": {"known_limit": "Against 12 measured cases on GaN and SiC, ten of this method's conduction edges were within about 0.8 eV, as often high as low. MgO's was about 3 eV too low, and that of an oxide of Al and Ti 1.5 eV too high. So a change in the barrier for electrons between insulators was no better than predicting none. "}, "run_times": ["r²SCAN and HSE06 on the channel's crystal in our DFT code (4 atoms): 11 s on 16 vCPUs (Intel Xeon).", "melt, quench and vibrations of the glass with PET-MAD, 6 runs (117 atoms): 1,031 to 1,097 s each on 4 vCPUs (Intel Xeon).", "r²SCAN relaxation of the glass in our DFT code, 6 runs (117 atoms): 153 to 381 s each on 16 vCPUs (AMD EPYC, Intel Xeon).", "levels of the glass in our DFT code, once with HSE06 and twice with dielectric-dependent PBE0, 6 runs (117 atoms): 289 to 491 s each on 16 vCPUs (AMD EPYC).", "melt and quench of the insulator on the channel with PET-MAD, 10 runs (302 atoms): 1,210 to 2,811 s each on 16 vCPUs (AMD EPYC).", "r²SCAN relaxation of the stack in our DFT code, 10 runs (392 atoms): 308 to 694 s each on 16 vCPUs (AMD EPYC, Intel Xeon)."]}